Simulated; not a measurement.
{"formula": "Lu(IO3)3", "space_group": "P2_1/c", "property": "effective masses", "method": {"name": "r²SCAN without spin–orbit coupling or phonons, as the bare bands' conductivity masses, averaged over each edge's carriers at 300 K", "program": "The DFT code and BoltzTraP2 26.3.1"}, "notes": ["A carrier's mass is the harmonic mean over directions.", "The distance to the next band is the least at one k-point, among the states within 0.1 eV of the edge.", "Spin–orbit coupling on its heavy atoms can change the masses markedly.", "r²SCAN puts lutetium's filled 4f level too high, so it may form the valence top here or mix into it, where a real crystal's doesn't.", "Coordinates of k are in the reciprocal axes of the conventional cell.", "The remaining notes are on the crystal's structure and ground state.", "The gap in r²SCAN is typically 20 to 30% too narrow, by our tests.", "With spin–orbit coupling a gap in r²SCAN is usually too narrow, so it needn't be nearer the real one than the gap without."], "caution": "Some of these results are doubtful; see the notes after them.", "values": {"electron_mass_mₑ": 3.2, "electron_masses_by_direction_mₑ": {"at 6° from the normal to the bc plane": 2.3, "along b": 3.2, "at 6° from c": 5.0}, "electron_mass_within_layers_mₑ": 2.8, "electron_density_of_states_mass_mₑ": 4.8, "effective_density_of_conduction_states_at_300_K_per_cm3": 2.6e+20, "conduction_bottom_at": "zone-boundary point k = (0.5, 0, 0)", "distance_to_the_next_conduction_band_eV": 0.0, "hole_mass_mₑ": 9.7, "hole_masses_by_direction_mₑ": {"at 11° from a": 6.0, "along b": 12, "at 11° from the normal to the ab plane": 16}, "hole_mass_within_layers_mₑ": 12, "hole_density_of_states_mass_mₑ": 11, "effective_density_of_valence_states_at_300_K_per_cm3": 9e+20, "valence_top_at": "Γ", "distance_to_the_next_valence_band_eV": 0.0}, "structure": {"cell": {"a": 8.665, "b": 6.14, "c": 16.373, "beta": 114.81}, "sites": [["Lu", "4e", 0.1501, 0.2296, 0.1099], ["I", "4e", 0.0742, 0.206, 0.3581], ["I", "4e", 0.3497, 0.6536, 0.5185], ["I", "4e", 0.4155, 0.5885, 0.801], ["O", "4e", 0.0665, 0.0282, 0.6855], ["O", "4e", 0.0916, 0.585, 0.6698], ["O", "4e", 0.1204, 0.6689, 0.4773], ["O", "4e", 0.1236, 0.1566, 0.4744], ["O", "4e", 0.3459, 0.1838, 0.2577], ["O", "4e", 0.3422, 0.5755, 0.8896], ["O", "4e", 0.346, 0.0502, 0.9359], ["O", "4e", 0.3622, 0.0124, 0.6365], ["O", "4e", 0.3715, 0.0262, 0.1117]], "relaxed_in": "r²SCAN", "starting_structure": "a calculated one from the Materials Project"}, "ground_state": {"method": "r²SCAN", "program": "dft", "energy_above_hull_meV_per_atom": 0, "magnetic_order": "none"}, "notes_on_the_results": {"notes": ["The conduction band comes within 0.02 eV of its bottom at Γ too.", "The remaining notes are on the crystal's structure and ground state.", "The ground state's band edges weren't searched for again with spin–orbit coupling, so its gap with that may be too wide."], "on_the_method": {"known_error": "We have no test on bands as narrow as its electrons' and holes', whose masses depend strongly on the functional, and whose real carriers often hop as small polarons."}}, "run_times": {"this_property": ["r²SCAN single point with band energies, 6 runs (52 atoms, 18 k-points): from 17 s (bands at 14 k-points) to 3.9 min (bands at 320 k-points) on 16 vCPUs (AMD EPYC), summing to 12 min.", "BoltzTraP2, band interpolation and Boltzmann transport (52 atoms, 21 bands, 462 irreducible k-points): 20 s on 4 vCPUs (AMD EPYC).", "Together these used 3.3 vCPU-hours."]}}